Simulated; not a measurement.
{"material": "amorphous SiO₂/largely crystalline HfO₂ with an oxide layer of 75% Li and 25% Pr", "family": "dipole layers between amorphous silica and largely crystalline hafnia", "design": {"dopant": "Pr", "codopant": "Li", "share": 75}, "added_cations_1e14_per_cm2": {"Li": 5.44, "Pr": 1.81}, "method": "Learned potentials made this structure. NEP89 quenched the two films, and PET-MAD relaxed them, and then, with every mass set to 25 u, melted the middle of the stack at 5000 K, held it at 3200 K for 4.5 ps, cooled it to 1400 K in 9 ps and then to 100 K, and relaxed it. r²SCAN in our DFT code at 500 eV (PAW, Γ point, dipole correction) then relaxed it for up to 12 steps, towards 0.12 eV/Å. Atoms tagged 0 stayed where the potentials put them, and those tagged 2 moved as one body. The undoped stacks' and crystalline oxides' values were calculated beforehand in our DFT code, with the same PAW files. A threshold shift is the vacuum step of a blank, which is the same stack with a layer of HfO₂, less this stack's. The learned potential is poor for open 4f shells, so it melted La in place of Pr, and only the DFT relaxation tells the two apart. There Pr is trivalent, with its 4f electrons held in the core, so their levels are left out of the gap.", "check_against_measurements": "This method missed its check: for six elements, differences between mean shifts were 0.32 V off, where 0.25 was allowed and predicting no change gives 0.44. That supports a large change's direction, and not its size. The other quantities are unchecked. No measured shift was compared for Li. No measured shift was compared for Pr.", "limits": "There is no silicon channel, gate metal or fixed charge, and the layer was put at the interface by hand. The potentials have no explicit long-range electrostatics. PET-MAD's energies favour large dipoles more than r²SCAN's do, so it probably exaggerates differences between layers. The slab's free faces can set its gap. The melt's height is fixed by an assumed volume for each oxide, which the added thickness mostly repeats.", "note": "This is one small glass. Its step scatters from glass to glass by 0.6 to 1.2 V, depending on the layer, so only the mean of many is a prediction. A state's shares are as our DFT code divides it among the atoms, and another division would give other shares.", "caution": "Some of these results are doubtful; see the notes after them.", "zero_of_the_shifts": "The blank only adds HfO₂ to HfO₂, which should shift nothing, yet its vacuum step lies 0.26 ± 0.05 V from that of the stack with no layer, for an unknown cause. So the zero of these shifts is unsure by about that much, and those from the blank were mostly more negative than the measured ones.", "threshold_shift_of_all_cells_V": {"mean": -0.906, "standard_error": 0.068, "cells": 128, "mean_from_the_stack_with_no_layer": -0.641}, "r2SCAN": {"vacuum_step_hafnia_less_silica_eV": -1.085, "slab_gap_eV": 3.891, "highest_filled_state_shares": {"Si": 0.05, "O": 0.93, "Hf": 0.0, "Li": 0.02, "Pr": 0.0}, "lowest_empty_state_shares": {"Si": 0.0, "O": 0.39, "Hf": 0.61, "Li": 0.0, "Pr": 0.0}, "threshold_shift_V": -0.78, "largest_force_left_eV_per_angstrom": 0.095, "dopants": {"Li": {"effective_coordination_number": 3.56, "oxygen_bond_angstrom": 1.963, "share_of_its_oxygens_on_Si": 0.24, "share_of_its_oxygens_on_Hf": 0.81}, "Pr": {"effective_coordination_number": 5.07, "oxygen_bond_angstrom": 2.396, "share_of_its_oxygens_on_Si": 0.55, "share_of_its_oxygens_on_Hf": 0.73}}, "Si_O_Si_bridges": 43, "oxygens_on_one_Si": 10, "O_O_bonds": 0}, "structure_from_the_learned_potentials": {"cell_angstrom": [10.5, 10.5, 28.0], "elements": "Si O O O O Si O Si O O O O O O O O Si O O O O Si Si O Si Si Si Si O O O O O O O O O Si O O O Si Si O O O Si O Si Si Si Si O O Si O O O O O O O Si Si O O Si Si O Si O O O O O O O Hf O O O O O O Hf Hf Hf Hf Hf Hf Hf O O Hf Hf Hf Hf Hf Hf Hf Hf Hf Hf O O O O O Hf O O O Hf O O Hf O O O O O O O O O O O O O Hf O O Hf O O O O O Hf O O O O O Li O Li Pr O Li Li O Li O Pr O O Li", "tags": "00000110011001011111111110001000100000011011111001110100100101001111111022111212111212111222212111111221221221112122111222122212221122221112211211111111111111", "positions_angstrom": [[9.438, 1.567, 7.436], [3.667, 6.087, 7.595], [10.252, 8.343, 5.815], [7.912, 2.169, 7.589], [0.241, 3.894, 8.717], [6.544, 7.881, 13.686], [8.406, 0.538, 13.338], [0.986, 3.529, 7.344], [6.335, 0.138, 7.35], [6.609, 5.128, 11.457], [5.406, 2.359, 11.804], [3.45, 8.221, 9.119], [4.907, 9.695, 5.458], [1.493, 2.235, 10.586], [9.073, 8.654, 8.315], [2.775, 6.136, 13.688], [9.404, 7.063, 12.482], [7.348, 0.779, 10.93], [0.479, 4.779, 10.972], [3.926, 0.615, 16.791], [8.123, 7.699, 13.256], [6.21, 6.64, 10.915], [8.513, 1.25, 11.923], [9.67, 7.826, 11.045], [9.974, 4.845, 9.686], [6.342, 1.71, 7.706], [2.511, 9.424, 8.528], [1.383, 8.343, 6.019], [9.344, 3.838, 15.371], [2.467, 2.821, 7.466], [5.47, 8.047, 7.399], [5.261, 2.635, 6.889], [8.181, 2.912, 12.264], [9.355, 0.16, 6.655], [1.267, 4.969, 6.67], [10.402, 2.577, 6.58], [9.43, 6.233, 9.055], [3.481, 10.419, 5.87], [10.253, 1.352, 8.83], [1.664, 10.234, 9.7], [5.128, 6.48, 9.725], [2.72, 5.62, 6.349], [2.936, 4.528, 13.714], [8.584, 4.106, 10.053], [5.805, 1.862, 9.229], [5.752, 7.431, 12.286], [1.866, 7.49, 13.657], [7.583, 8.795, 6.07], [6.082, 9.27, 6.535], [5.741, 1.139, 10.702], [5.066, 2.534, 13.361], [8.892, 7.648, 9.601], [2.229, 6.995, 5.585], [0.325, 2.83, 12.848], [9.071, 9.065, 6.726], [2.196, 9.582, 5.3], [2.585, 3.964, 12.235], [1.453, 8.596, 7.625], [3.56, 4.339, 5.682], [7.368, 7.469, 10.125], [3.37, 10.364, 7.511], [6.339, 2.445, 14.399], [4.518, 7.212, 8.408], [3.714, 2.834, 6.369], [9.957, 0.759, 11.269], [0.298, 7.131, 13.289], [1.196, 3.441, 11.635], [8.043, 4.345, 11.533], [1.934, 3.944, 14.869], [0.607, 0.957, 10.121], [4.53, 4.088, 13.811], [3.457, 1.497, 5.439], [0.359, 9.855, 20.673], [3.863, 2.081, 20.882], [1.644, 1.068, 15.445], [7.233, 1.136, 16.872], [5.532, 0.672, 18.913], [7.362, 0.609, 22.262], [5.67, 3.562, 19.126], [7.358, 9.855, 20.675], [5.397, 5.898, 18.132], [4.024, 3.229, 17.006], [6.178, 9.376, 14.223], [5.61, 7.016, 22.693], [7.208, 4.844, 18.596], [3.861, 0.608, 22.261], [7.806, 0.009, 15.143], [7.261, 10.308, 18.576], [1.917, 7.587, 17.197], [2.11, 8.446, 21.158], [9.111, 3.2, 21.178], [9.109, 4.574, 22.647], [2.112, 1.759, 22.697], [5.826, 7.539, 17.115], [5.611, 8.446, 21.158], [8.862, 2.516, 17.126], [0.365, 2.535, 14.789], [2.385, 2.07, 17.174], [0.294, 10.292, 18.73], [3.837, 4.536, 18.53], [3.947, 9.963, 18.494], [7.36, 5.866, 22.272], [3.86, 5.866, 22.272], [5.656, 8.629, 18.95], [9.11, 7.015, 22.693], [5.609, 9.82, 22.625], [7.175, 9.087, 16.936], [2.108, 4.574, 22.646], [5.611, 3.198, 21.178], [2.098, 0.679, 18.606], [6.218, 6.911, 15.0], [0.495, 2.926, 17.03], [0.36, 5.865, 22.271], [2.591, 8.653, 12.828], [3.858, 4.606, 20.693], [0.361, 0.609, 22.261], [9.086, 9.02, 15.353], [9.157, 0.921, 18.544], [9.484, 1.194, 15.616], [0.359, 4.607, 20.691], [5.61, 4.574, 22.646], [7.361, 4.608, 20.692], [2.175, 8.614, 18.989], [0.361, 2.084, 20.882], [9.113, 9.818, 22.626], [2.109, 7.015, 22.691], [2.643, 5.842, 17.648], [3.86, 7.329, 20.876], [0.359, 7.329, 20.874], [9.111, 8.445, 21.158], [7.758, 6.53, 17.49], [8.937, 3.67, 18.884], [2.112, 3.198, 21.178], [9.111, 1.758, 22.7], [7.36, 7.329, 20.875], [7.362, 2.084, 20.883], [7.193, 3.771, 16.907], [8.902, 5.466, 12.414], [9.18, 7.961, 17.053], [5.613, 1.758, 22.7], [2.111, 9.821, 22.626], [2.251, 3.334, 19.011], [9.091, 8.805, 18.951], [3.856, 9.854, 20.673], [0.45, 4.101, 18.814], [4.004, 1.508, 13.968], [5.67, 2.205, 17.858], [7.248, 4.535, 14.743], [3.977, 8.447, 16.915], [0.514, 4.929, 16.188], [3.636, 9.116, 11.275], [1.895, 8.079, 15.19], [4.875, 2.056, 15.724], [0.444, 9.208, 17.12], [3.56, 9.95, 14.689], [0.121, 6.598, 16.971], [4.771, 10.424, 10.877], [0.208, 10.102, 15.467]]}, "structure_after_r2SCAN": {"cell_angstrom": [10.5, 10.5, 28.0], "elements": "Si O O O O Si O Si O O O O O O O O Si O O O O Si Si O Si Si Si Si O O O O O O O O O Si O O O Si Si O O O Si O Si Si Si Si O O Si O O O O O O O Si Si O O Si Si O Si O O O O O O O Hf O O O O O O Hf Hf Hf Hf Hf Hf Hf O O Hf Hf Hf Hf Hf Hf Hf Hf Hf Hf O O O O O Hf O O O Hf O O Hf O O O O O O O O O O O O O Hf O O Hf O O O O O Hf O O O O O Li O Li Pr O Li Li O Li O Pr O O Li", "tags": "00000110011001011111111110001000100000011011111001110100100101001111111022111212111212111222212111111221221221112122111222122212221122221112211211111111111111", "positions_angstrom": [[9.438, 1.567, 7.436], [3.667, 6.087, 7.595], [10.252, 8.343, 5.815], [7.912, 2.169, 7.589], [0.241, 3.894, 8.717], [6.728, 7.929, 13.634], [8.46, 0.582, 13.271], [0.986, 3.529, 7.344], [6.335, 0.138, 7.35], [6.725, 5.206, 11.47], [5.626, 2.546, 11.746], [3.45, 8.221, 9.119], [4.907, 9.695, 5.458], [1.597, 2.304, 10.47], [9.073, 8.654, 8.315], [2.919, 6.277, 13.493], [9.576, 7.168, 12.428], [7.519, 0.976, 10.839], [0.572, 4.837, 10.924], [4.35, 0.64, 16.645], [8.294, 7.839, 13.162], [6.275, 6.691, 10.918], [8.645, 1.364, 11.907], [9.806, 7.879, 10.968], [10.018, 4.871, 9.681], [6.342, 1.71, 7.706], [2.511, 9.424, 8.528], [1.383, 8.343, 6.019], [9.768, 3.85, 15.336], [2.467, 2.821, 7.466], [5.47, 8.047, 7.399], [5.261, 2.635, 6.889], [8.393, 3.017, 12.311], [9.355, 0.16, 6.655], [1.267, 4.969, 6.67], [10.402, 2.577, 6.58], [9.43, 6.233, 9.055], [3.481, 10.419, 5.87], [10.253, 1.352, 8.83], [1.708, 10.27, 9.686], [5.18, 6.526, 9.732], [2.72, 5.62, 6.349], [3.134, 4.681, 13.535], [8.643, 4.123, 10.071], [5.792, 1.862, 9.215], [5.854, 7.504, 12.286], [2.058, 7.652, 13.534], [7.583, 8.795, 6.07], [6.082, 9.27, 6.535], [5.889, 1.255, 10.732], [5.308, 2.787, 13.304], [8.94, 7.664, 9.593], [2.229, 6.995, 5.585], [0.564, 2.871, 12.78], [9.071, 9.065, 6.726], [2.196, 9.582, 5.3], [2.754, 4.077, 12.073], [1.453, 8.596, 7.625], [3.56, 4.339, 5.682], [7.432, 7.526, 10.147], [3.37, 10.364, 7.511], [6.587, 2.777, 14.318], [4.518, 7.212, 8.408], [3.714, 2.834, 6.369], [10.093, 0.846, 11.292], [0.475, 7.268, 13.219], [1.355, 3.512, 11.536], [8.152, 4.421, 11.552], [2.216, 4.051, 14.732], [0.679, 1.02, 10.091], [4.72, 4.321, 13.621], [3.457, 1.497, 5.439], [0.817, 9.911, 20.537], [4.321, 2.137, 20.745], [2.051, 1.082, 15.318], [7.636, 1.136, 16.735], [5.963, 0.72, 18.778], [7.82, 0.664, 22.126], [6.117, 3.607, 19.0], [7.816, 9.91, 20.539], [5.862, 5.966, 18.077], [4.471, 3.272, 16.872], [6.388, 9.395, 14.244], [6.068, 7.071, 22.557], [7.655, 4.88, 18.473], [4.319, 0.663, 22.124], [8.218, -0.056, 15.1], [7.676, 10.333, 18.458], [2.379, 7.638, 17.058], [2.568, 8.502, 21.022], [9.569, 3.255, 21.041], [9.567, 4.629, 22.511], [2.57, 1.814, 22.561], [6.23, 7.575, 16.998], [6.069, 8.501, 21.021], [9.278, 2.532, 17.014], [0.751, 2.538, 14.698], [2.842, 2.099, 17.039], [0.73, 10.348, 18.602], [4.292, 4.58, 18.383], [4.377, 10.011, 18.348], [7.818, 5.921, 22.136], [4.318, 5.922, 22.135], [6.101, 8.682, 18.815], [9.568, 7.07, 22.557], [6.067, 9.876, 22.488], [7.632, 9.079, 16.826], [2.566, 4.629, 22.51], [6.069, 3.253, 21.042], [2.543, 0.721, 18.482], [6.517, 6.904, 14.917], [0.921, 2.874, 16.932], [0.818, 5.92, 22.134], [2.741, 8.822, 12.684], [4.316, 4.661, 20.556], [0.819, 0.664, 22.125], [9.54, 8.984, 15.228], [9.569, 0.935, 18.423], [9.871, 1.175, 15.464], [0.817, 4.662, 20.555], [6.068, 4.629, 22.51], [7.819, 4.663, 20.555], [2.639, 8.644, 18.854], [0.819, 2.139, 20.746], [9.571, 9.874, 22.49], [2.567, 7.07, 22.555], [3.154, 5.904, 17.452], [4.318, 7.385, 20.74], [0.817, 7.384, 20.738], [9.569, 8.5, 21.022], [8.198, 6.5, 17.253], [9.393, 3.701, 18.76], [2.57, 3.253, 21.041], [9.569, 1.813, 22.563], [7.818, 7.384, 20.739], [7.82, 2.139, 20.747], [7.6, 3.75, 16.84], [9.041, 5.567, 12.4], [9.638, 7.963, 16.948], [6.071, 1.814, 22.564], [2.569, 9.876, 22.49], [2.701, 3.393, 18.867], [9.539, 8.817, 18.84], [4.314, 9.91, 20.537], [0.883, 4.101, 18.676], [4.32, 1.706, 13.937], [6.14, 2.268, 17.721], [7.693, 4.673, 14.749], [4.405, 8.496, 16.757], [0.964, 4.954, 16.055], [3.786, 9.205, 11.176], [2.223, 8.223, 15.063], [5.34, 2.065, 15.623], [0.868, 9.238, 17.025], [3.92, 10.068, 14.476], [0.591, 6.617, 16.861], [4.98, 10.52, 11.065], [0.659, 10.086, 15.355]]}, "notes_on_the_results": {"known_limit": "Where our DFT code holds a lanthanide's 4f shell in the core, it uses pslibrary's PAW files with an added f projector. That projector was set by agreement with VASP, so a repeat in VASP isn't wholly independent. "}, "run_times": ["melt and quench of 2 cells with the learned potential PET-MAD, 64 runs (158 atoms): 2,025 to 6,160 s each on 4 vCPUs (AMD EPYC, Intel Xeon).", "r²SCAN relaxation in our DFT code, 128 runs (158 atoms): 114 to 981 s each on 16 vCPUs (AMD EPYC, Intel Xeon).", "HSE06 single point in our DFT code, 4 runs (158 atoms): 711 to 928 s each on 16 vCPUs (Intel Xeon)."]}